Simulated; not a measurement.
{"formula": "YCrTeO6", "space_group": "P-31c", "property": "surface energy and band edges", "of": {"face": "(0 0 0 1)", "termination": "half a plane of Y, with 3 O at 1.36 Å beneath it as cut"}, "method": {"name": "r²SCAN+U (U = 1 eV on Cr) on a slab", "program": "dft", "known_error": "Magnets with a gap are untested, and on ten faces of other crystals ionisation energies were on average 0.8 eV too low in r²SCAN and 0.4 eV off in HSE06, and up to 1.7 and 1.1 too low. No slab in those tests had a U."}, "notes": ["The slab was started in the crystal's magnetic order, and no other was tried at the face.", "The band edges are the crystal's own, and leave out the face's states in the gap.", "The moments are sizes, for each element's outermost atoms, however deep those lie. Each is within a sphere whose radius is about 0.4 of its atom's shortest bond, so a change in that bond at the face changes the value by that alone.", "The cut leaves half of one plane on each side, and a face that ends in a whole plane can have very different values.", "The cut breaks 13.2 Y–O (2.30 Å) bonds per nm², for the two new faces together.", "With a U, the d or f electrons at a face may have several states, and no other was sought.", "The slab is bare and stoichiometric. A learned potential (PET-OMat) chose its cut and starting positions, from which r²SCAN+U relaxed it, with its middle held. A reconstruction may have been missed.", "The values leave out spin–orbit coupling.", "The remaining notes are on the crystal's structure and ground state.", "In our tests on oxides, the gap in r²SCAN with a U missed measured ones by 0.5 eV on average, and was about as often too wide as too narrow.", "r²SCAN+U can choose the wrong magnetic order, or give one to a crystal that really has none."], "caution": "Some of these results are doubtful; see the notes after them.", "values": {"surface_energy_J_per_m2": 1.51, "ionisation_energy_eV": 7.04, "electron_affinity_eV": 3.8, "gap_at_face_eV": 2.39, "filled_surface_states_above_valence_top_eV": 0.84, "tensile_surface_stress_averaged_over_directions_N_per_m": -4.6, "outer_atoms_move_out_from_slab_middle_A": {"Y": -1.31}, "moment_within_spheres_of_topmost_atoms_μB": {"Cr": 2.31}, "their_moment_within_spheres_in_the_crystal_μB": {"Cr": 2.42}}, "structure": {"cell": {"a": 5.121, "c": 9.728}, "sites": [["Y", "2b", 0, 0, 0], ["Cr", "2c", "1/3", "2/3", 0.25], ["Te", "2d", "2/3", "1/3", 0.25], ["O", "12i", 0.009, 0.3655, 0.6403]], "relaxed_in": "r²SCAN+U (U = 1 eV on Cr)", "starting_structure": "a calculated one from the Materials Project", "slab": {"atoms": 108, "thickness_A": 29.2, "surface_cell": {"a": 5.12, "b": 8.87, "gamma": 90.0}}}, "ground_state": {"method": "r²SCAN+U", "program": "dft", "energy_above_hull_meV_per_atom": 0, "magnetic_order": "antiferromagnetic"}, "notes_on_the_results": {"notes": ["Relaxing moves Y atoms by up to 1.3 Å, so the values are of a face that has rearranged, and may no longer end as it was cut.", "A calculation of the band edges in HSE06 failed.", "The remaining notes are on the crystal's structure and ground state.", "Learned potentials relaxed some other structures of this formula and put them higher, and DFT didn't calculate them, so one may still be lower."]}, "run_times": {"this_property": ["The learned potential PET-OMat, first guess at the structure, which DFT may not use (36 atoms): 14 s on 4 vCPUs (AMD EPYC).", "The learned potential PET-OMat, screening and relaxations of candidate slabs, 4 runs: from 88 s (at most 96 atoms, 1 face) to 11 min (at most 200 atoms, 8 faces) on 16 vCPUs (Intel Xeon), summing to 17 min.", "r²SCAN+U relaxation in a fixed cell, 6 runs (spin-polarised, cell with vacuum): from 87 s (72 atoms, 8 k-points, 5 steps) to 4.1 min (108 atoms, 10 k-points, 6 steps) on 16 vCPUs (AMD EPYC), summing to 14 min.", "r²SCAN+U single point, 12 runs (spin-polarised): from 17 s (36 atoms, 36 k-points) to 3.0 min (108 atoms, 18 k-points, cell with vacuum) on 16 vCPUs (AMD EPYC), summing to 14 min.", "r²SCAN+U single point with band energies, 5 runs (spin-polarised): from 13 s (36 atoms, 18 k-points, bands at 1 k-point) to 4.8 min (108 atoms, 18 k-points, bands at 22 k-points, cell with vacuum) on 16 vCPUs (AMD EPYC), summing to 14 min.", "HSE06 single point with band energies (36 atoms, 18 k-points, bands at 4 k-points, spin-polarised): 2.0 min on 16 vCPUs (AMD EPYC).", "HSE06 single point (72 atoms, 8 k-points, spin-polarised, cell with vacuum): 1.8 h on 32 vCPUs (AMD EPYC).", "HSE06 single point, unfinished, 2 runs (72 atoms, 6 k-points, spin-polarised, cell with vacuum): 6.0 h each on 16 vCPUs (AMD EPYC).", "Together these used 266 vCPU-hours.", "These runs were for 3 cuts of its faces together."]}}